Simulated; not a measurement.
{"formula": "NiSbF", "space_group": "Pmmn", "property": "magnetic ordering temperature, exchange couplings and magnons", "method": {"name": "r²SCAN linear response, with a classical Monte Carlo", "program": "The DFT code and UppASD 6.0.2", "known_error": "Our tests had too few crystals with such spins to give its error, but a weak ferromagnet's temperature can be over ten times too high."}, "notes": ["These values belong to the calculated collinear order, which may well not be the real one, and another order would have others.", "The spins are turned slightly, with all the electrons free to relax, and the energy is mapped on E = −Σ J e·e over pairs of unit vectors, so a positive J favours parallel spins.", "The response is on a k-mesh of 1,024 points, with 72 empty bands and a smearing of 0.1 eV.", "The model leaves out anisotropy, which can hold a collinear order against a small gain.", "The Curie–Weiss temperature is much rougher than an ordering temperature, and can have the wrong sign where couplings compete.", "A coupling's neighbours are the number of such pairs that an atom of its first site has, on average.", "The values leave out spin–orbit coupling.", "The remaining notes are on the crystal's structure and ground state.", "Without a U, r²SCAN can turn an insulating oxide or halide with moments into a metal."], "caution": "Some of these results are doubtful; see the notes after them.", "structure": {"origin_choice": 2, "cell": {"a": 3.136, "b": 4.179, "c": 6.724}, "sites": [["Ni", "2a", 0.25, 0.25, 0.2108], ["Sb", "2a", 0.25, 0.25, 0.8141], ["F", "2a", 0.25, 0.25, 0.4994]], "relaxed_in": "r²SCAN", "starting_structure": "a calculated one from the Open Quantum Materials Database"}, "values": {"curie_temperature_K": null, "mean_field_temperature_K": null, "curie_weiss_temperature_K": 64, "model_keeps_the_order": false, "magnon_bandwidth_meV": null, "mean_spins_with_what_they_induce_μB": {"Ni": 0.23}, "chief_couplings": [{"pair": "Ni–Ni", "distance_Å": 3.14, "neighbours": 2, "J_meV": -0.09}, {"pair": "Ni–Ni", "distance_Å": 3.86, "neighbours": 4, "J_meV": 2.35}, {"pair": "Ni–Ni", "distance_Å": 4.18, "neighbours": 2, "J_meV": -0.07}, {"pair": "Ni–Ni", "distance_Å": 4.68, "neighbours": 4, "J_meV": -0.12}, {"pair": "Ni–Ni", "distance_Å": 5.22, "neighbours": 4, "J_meV": 0.51}, {"pair": "Ni–Ni", "distance_Å": 5.88, "neighbours": 4, "J_meV": 0.55}, {"pair": "Ni–Ni", "distance_Å": 6.27, "neighbours": 2, "J_meV": -0.42}, {"pair": "Ni–Ni", "distance_Å": 6.72, "neighbours": 2, "J_meV": 2.32}, {"pair": "Ni–Ni", "distance_Å": 9.91, "neighbours": 4, "J_meV": 0.6}]}, "ground_state": {"method": "r²SCAN", "program": "dft", "energy_above_hull_meV_per_atom": 410, "magnetic_order": "ferromagnetic", "kind_of_order_is_decided_in_this_method": false}, "notes_on_the_results": {"notes": ["No d or f shell in it has a moment of over 0.25 μB, so the model takes the atoms with the largest moments for its spins. Such moments needn't act as rigid spins, so its temperatures may be far off.", "An oxide or a halide without a gap is often a false metal, whose couplings can be far from the real crystal's.", "In this calculation it is a metal.", "All of one atom's couplings add up to: Ni +16.5 meV. The model fades them out between 7 and 14 Å, and each sum is of the faded ones, though the chief couplings are given whole.", "Cooled in UppASD, the model ends in a spiral with a period of about 25 Å, 0.53 meV per spin below this order. That gain is 6.1% of the cooled state's energy. In that state the Ni–Ni pairs at 5.88 Å that are parallel in this order have a mean cosine of +0.38, and the Ni–Ni pairs at 10.43 Å that are parallel in this order have a mean cosine of −0.38.", "In a classical Monte Carlo (UppASD) the cooled state orders at 52 K, against 68 K in mean field. Since that state isn't the collinear order that was calculated, neither of its temperatures is given as a value. Couplings from small turns may not hold so far from the calculated order, so they suggest only that turning some spins would lower it. Moments this small change their size as they turn, which the model leaves out, so the temperatures may be wrong by a factor of two or more.", "The remaining notes are on the crystal's structure and ground state.", "The crystal's relaxation began in space group Pmn2_1 with 6 atoms in the primitive cell, and ended within 0.03 Å of the higher symmetry of space group Pmmn.", "The magnetic order is undecided, since the lowest states are too close to rank with confidence. DFT often gives a metal weak moments that the real one lacks, so this one's may not be real."]}, "run_times": {"this_property": ["r²SCAN single point (6 atoms, 168 k-points, spin-polarised, light settings): 7 s on 4 vCPUs (AMD EPYC).", "r²SCAN single point with exchange couplings (6 atoms, 1,024 k-points, spin-polarised): 8.5 min on 16 vCPUs (AMD EPYC).", "UppASD, classical Heisenberg Monte Carlo temperature scan with the model's ground state (2 spins and 246 couplings per cell, supercells of some thousands of spins): 54 s on 16 vCPUs (AMD EPYC).", "Together these used 2.5 vCPU-hours."]}}